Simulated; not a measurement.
{"formula": "Li2SO4·H2O", "space_group": "P2_1", "property": "the band gap in LAK, TASK, mTASK or HLE17, semilocal stand-ins for a hybrid", "method": {"name": "a meta-GGA made for gaps, starting from the crystal as relaxed in r²SCAN", "program": "VASP 6.6.1", "settings": {"functional": "mTASK"}, "run_in": "mTASK", "in_general": "Each meta-GGA is self-consistent on the ground state's structure and magnetic order, without spin–orbit coupling. In our tests against measured gaps, mean errors for s–p semiconductors and wide-gap insulators were: TASK +0.1 and −0.5 eV, mTASK +0.4 and +0.5, LAK −0.2 and −2.4, HLE17 −0.3 and −1.7, and r²SCAN −0.6 and −2.5. All were low for oxides with empty d shells, and TASK averaged −0.7 in oxides and fluorides. VASP gives the levels, and our own scripts find the band edges. Any check in GPAW calls Libxc through a wrapper of our own for LAK and HLE17, and makes some of its PAW files afresh."}, "structure": {"cell": {"a": 5.457, "b": 4.82, "c": 8.134, "beta": 107.05}, "sites": [["Li", "2a", 0.0593, 0, 0.3953], ["Li", "2a", 0.1959, 0.5099, 0.0068], ["H", "2a", 0.4719, 0.8927, 0.3149], ["H", "2a", 0.4931, 0.6348, 0.5485], ["S", "2a", 0.209, 0.0122, 0.7919], ["O", "2a", 0.0645, 0.124, 0.621], ["O", "2a", 0.1028, 0.1331, 0.9244], ["O", "2a", 0.1764, 0.7065, 0.79], ["O", "2a", 0.4138, 0.9645, 0.4088], ["O", "2a", 0.4811, 0.0869, 0.8287]], "relaxed_in": "r²SCAN", "starting_structure": "a measured one from the Crystallography Open Database"}, "values": {"band_gap_in_mTASK_in_eV": 9.84, "excess_of_the_least_direct_gap_over_the_band_gap_in_mTASK_in_eV": 0}, "notes_on_the_results": {"notes": ["Band gap in mTASK, by VASP, on the structure that r²SCAN gave: 9.84 eV, direct, at Γ.", "Band gap in r²SCAN itself, by our DFT code in the ground state: 6.48 eV, direct, at Γ."]}, "run_times": {"this_calculation": ["VASP, mTASK ground state and band-edge search (20 atoms, 48 k-points): 8.2 min on 16 vCPUs (AMD EPYC)."]}}